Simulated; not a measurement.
{"film": "amorphous In–Ga–Zn oxide (In:Ga:Zn = 1:4:1)", "defect": "one H in an oxygen vacancy", "method": "Plane-wave PAW DFT in VASP 6.6.1, with the potentials In_d, Ga_d_GW, Zn, O and H, at 450 eV, in a periodic amorphous cell of about 72 metal atoms, made self-consistent at the one k-point (¼, ¼, ¼). Each run begins with a rough one in PBEsol, which in a charged cell gives a BRMIX warning, as it starts from neutral atoms. Every run is a single point at a structure that r²SCAN relaxed in our DFT code, in a cell that a learned potential had quenched. A defect's structure is a minimum from a search about one site. It needn't be the lowest there, nor its charge the stable one. The cell has one defect for about 100 O, and a uniform background cancels any charge. Its O are matched to the perfect film's by the least movement, which also names any vacant site, and a distance from the defect is from the nearest of that site and its H. r²SCAN and LAK are meta-GGAs, and HSE06 is a screened hybrid. A shift is a core electron's binding energy, as XPS sees it, less its element's mean in the perfect cell. An initial-state shift has no hole, and is that of the depth of r²SCAN's 1s level, for the metals too. A shift with the hole comes from the cost in total energy of taking an electron from one atom's O 1s, In 3d, Ga 2p or Zn 2p shell and out of the cell, while the valence electrons relax, without spin, and the atoms and the other core electrons are held. That cost less the 1s level's depth is set against its mean over eight O, or two atoms of that metal, drawn at random from the perfect cell, and the difference is added to the initial-state shift. A defect's cell is aligned with the perfect one on the levels of the half of the atoms that lie furthest from the defect. The atoms described are any hydroxyl's O, the nearest metal to any H on metal and, where electrons are trapped, the nearby metal or pair of metals whose spheres gain most s electrons in r²SCAN. Beside an H, those must also match the metals that hold the electrons in our DFT code. If that leaves no O or no metal, the most changed one is added, which is that within 4 Å whose 1s level the defect moves most, up or down. In, Ga and Zn count as bonded to O within 2.65, 2.35 and 2.5 Å, and to H within 2.45, 2.2 and 2.25, and H to O within 1.3.", "film's_making": "The film is modelled by 8 cubic, periodic and stoichiometric cells of 174 atoms, with no surface and no hydrogen of their own. A learned potential cooled each from a melt, at 10 K/ps from 1,900 to 700 K, at no pressure. r²SCAN relaxed the cells to zero pressure, though a cube keeps a shear stress of about 1 GPa, and aged them: it put a vacancy (neutral, and +2) or a proton at each O, or a hydride beside each metal atom, relaxed, undid that and relaxed again, and kept any form that was over 0.04 eV lower with no O–O or metal–metal bond. A wider search can still find lower ones. A sputtered or ALD film isn't made so, and its structure may differ.", "known_errors": "An initial-state shift can have the wrong sign beside a defect: in our first 450 or so defects, r²SCAN's hole added 0.4 to 1.0 eV at a hydroxyl, and took 0.3 to 1.0 eV from a metal with trapped electrons, 0.2 ± 0.1 from a hydride's metal and 0.1 ± 0.2 from an O beside a vacancy. Beside a charged defect that was alone, with no free carriers, the shifts would be roughly 0.2 eV higher for each positive charge and lower for each negative one, which can be 100% of them, and that isn't added. The few drawn atoms leave the zero of the shifts with a hole unsure by about 0.04 eV, or 8% of a shift of 0.5 eV. In five defects' cells, a cutoff of 600 eV or four k-points moved r²SCAN's shifts by at most 0.01 eV, or 2% of their mean size. Between gases, such shifts were within about 5% of those of PySCF with all electrons, though each metal had only two or three gases. No larger cell was tried, and no second code has repeated a film.", "lab_check": "Against hydroxyls' measured O 1s shifts in eight crystalline hydroxides and oxyhydroxides, r²SCAN's were 14% (0.16 eV) off on average, mostly too small, which passes our bar of 25%. LAK's and HSE06's were 12% off. In amorphous InGaZnO₄, ZnGa₂O₄ and ZnAl₂O₄, seven separations of O 1s from a metal's line, less the same in that metal's own oxide, were 92% (0.23 eV) off in r²SCAN, which misses that bar, though the sources themselves scatter by 0.1 to 0.3 eV. The shifts of metal–metal bonds in GaSe and InSe had the right sign and were 33% too small, but are too few for a test. No shift at a vacancy or a hydride was checked.", "series": "XPS shifts: single H atoms in oxygen vacancies in amorphous In–Ga–Zn oxide (In:Ga:Zn = 1:4:1)", "cell": {"name": "cell 6, site 136", "atoms_with_no_defect": "In12 Ga48 Zn12 O102", "side_Å": 13.08, "film's_density_g/cm³": 5.53}, "charge": "−1", "hydrogen_is": "H on metal", "metals_about_the_vacant_site_in_the_perfect_film": "InGaZn", "atoms_within_4_Å_of_the_defect_or_described_below,_by_their_numbers_in_this_cell,_xyz_in_Å": "the vacant site: 1.25 -0.79 0.54; H 173: 0.00 0.00 0.00; Ga 57: 1.93 -1.49 -0.55; Zn 71: -0.90 -1.54 0.03; In 3: 2.48 -0.52 1.87; In 10: -1.09 1.43 -0.61; O 85: 0.49 -2.65 -0.67; O 94: -2.23 -0.47 -0.98; O 130: -1.05 1.77 1.64; O 86: 1.96 -0.31 -1.99; O 109: 0.43 2.92 -0.14; O 77: 2.10 1.64 2.06; Ga 46: 0.61 2.57 1.65; O 112: 3.41 -2.63 -1.00; O 82: 1.85 -1.36 3.71; O 134: -0.94 -0.86 3.05; O 104: 3.87 -2.60 1.76; O 160: -0.91 2.15 -2.65; O 74: -2.04 -2.69 1.10; Ga 50: -1.46 0.87 3.14; O 89: 0.52 -4.06 1.82; Zn 62: 2.43 -3.89 1.94; O 116: -3.15 2.00 -0.32; Zn 66: 3.06 1.28 -2.03; Ga 16: 4.81 -2.10 0.10; O 146: 5.18 -0.41 0.98", "about_this_form": ["Its H is bonded as at charge +1, and metals nearby trap the two further electrons. Except in Ga-rich films with no In, such forms nearly always lie over their site's form at +1 in HSE06, even with the Fermi level at the conduction edge."], "atoms": [{"line": "O 1s of atom 104", "is": "the most changed O within 4 Å", "neighbours_(and_how_many_O_each_metal_has)": "Zn at 1.94 Å (4 O), Zn at 1.95 Å (5 O), Ga at 1.97 Å (5 O), In at 2.50 Å (4 O)", "from_the_defect_Å": 3.4, "in_the_perfect_film": "Zn at 1.97 Å (4 O), Zn at 2.01 Å (5 O), Ga at 2.01 Å (5 O), In at 2.30 Å (6 O)", "moved_from_there_Å": 0.22, "initial-state_shift_in_r²SCAN_eV": -0.43, "of_which_the_change_from_the_perfect_film_eV": -0.43, "shift_with_the_hole_eV": {"r²SCAN": -0.76, "LAK": -0.81, "HSE06": -0.82}}, {"line": "Zn 2p of atom 71", "is": "the nearest metal to an H on metal", "neighbours": "O at 1.92, 1.94 and 1.98 Å; H at 1.79 Å; nearest metal Ga at 2.89 Å", "from_the_defect_Å": 1.79, "in_the_perfect_film": "O at 1.94, 2.00, 2.03 and 2.03 Å; nearest metal Ga at 2.71 Å", "moved_from_there_Å": 0.62, "initial-state_shift_in_r²SCAN_eV": 0.18, "of_which_the_change_from_the_perfect_film_eV": 0.7, "shift_with_the_hole_eV": {"r²SCAN": -0.18, "LAK": -0.22, "HSE06": -0.2}}, {"line": "In 3d of atom 3", "is": "a metal with a share of the trapped electrons", "neighbours": "O at 2.12, 2.20, 2.34 and 2.50 Å; nearest metal Ga at 2.67 Å", "from_the_defect_Å": 1.83, "in_the_perfect_film": "O at 2.04, 2.08, 2.16, 2.24, 2.30 and 2.61 Å; nearest metal Zn at 3.09 Å", "moved_from_there_Å": 0.21, "s_electrons_gained_in_r²SCAN": 0.16, "initial-state_shift_in_r²SCAN_eV": 0.08, "of_which_the_change_from_the_perfect_film_eV": 0.23, "shift_with_the_hole_eV": {"r²SCAN": -0.42, "LAK": -0.36, "HSE06": -0.48}}, {"line": "Ga 2p of atom 57", "is": "a metal with a share of the trapped electrons", "neighbours": "O at 1.85, 1.87 and 1.92 Å; nearest metal In at 2.67 Å", "from_the_defect_Å": 1.46, "in_the_perfect_film": "O at 1.82, 1.83, 1.85 and 1.89 Å; nearest metal Zn at 2.71 Å", "moved_from_there_Å": 0.57, "s_electrons_gained_in_r²SCAN": 0.06, "initial-state_shift_in_r²SCAN_eV": -0.3, "of_which_the_change_from_the_perfect_film_eV": 0.23, "shift_with_the_hole_eV": {"r²SCAN": -0.81, "LAK": -0.87, "HSE06": -0.85}}], "other_atoms_within_4_Å": {"columns": "the atom (and its neighbours), its distance from the defect in Å, its initial-state shift in r²SCAN, and the change in that from the perfect film, in eV", "rows": ["In 10 (5 O and 1 H, was 5 O) 1.90 0.07 -0.10", "O 85 (InGaZn) 2.35 -0.72 0.39", "O 94 (InGa2Zn, was InGaZn) 2.48 -0.35 -0.05", "O 130 (InGa2) 2.63 -0.46 -0.22", "O 86 (Ga2Zn) 2.67 -0.17 -0.14", "O 109 (InGa2) 2.95 -0.22 -0.25", "O 77 (InGaZn) 2.98 -0.34 -0.12", "Ga 46 (4 O) 3.12 -0.31 -0.14", "O 112 (InGa2) 3.22 -0.18 -0.31", "O 82 (InGaZn) 3.28 -0.48 0.02", "O 134 (Ga3) 3.31 0.06 -0.01", "O 160 (In2Ga) 3.54 0.03 -0.09", "O 74 (Ga2Zn) 3.55 -0.17 0.13", "Ga 50 (4 O) 3.57 -0.21 -0.03", "O 89 (InGaZn) 3.59 -0.67 -0.15", "Zn 62 (4 O) 3.60 0.01 -0.07", "O 116 (InGa2) 3.75 0.10 -0.36", "Zn 66 (4 O) 3.76 -0.01 -0.14", "Ga 16 (5 O) 3.82 0.15 -0.30", "O 146 (Ga3, was InGa3) 3.97 0.28 -0.40"]}, "initial-state_shifts_in_r²SCAN_of_the_cell's_101_O": {"mean_change_from_the_perfect_film_of_the_15_within_4_Å_eV": -0.13, "greatest_eV": {"here": 0.78, "at_the_same_sites_in_the_perfect_film": 0.88}, "number_over_+0.8_eV": {"here": 0, "at_the_same_sites_in_the_perfect_film": 1}}, "rough_addition_to_the_shifts_beside_the_defect_if_it_were_alone,_with_no_background_or_free_carriers,_as_a_point_charge_in_the_film's_calculated_static_permittivity_eV": -0.21, "mean_seconds_for_one_hole_on_16_vCPUs,_with_the_last_two_starting_from_r²SCAN's_orbitals": {"the start in PBEsol": 280, "r²SCAN": 458, "LAK": 482, "HSE06": 2809}, "run_times": ["r²SCAN ground state, with core levels and field gradients, in VASP, 2 runs (174 atoms): 456 to 579 s each on 16 vCPUs (AMD EPYC, Intel Xeon).", "single points with a core hole in r²SCAN, then LAK, then HSE06, in VASP, 4 runs (174 atoms): 3,078 to 5,082 s each on 16 vCPUs (AMD EPYC, Intel Xeon).", "LAK ground state, with core levels and field gradients, in VASP (174 atoms): 679 s on 16 vCPUs (Intel Xeon).", "HSE06 ground state, with core levels and field gradients, in VASP (174 atoms): 2,259 s on 16 vCPUs (Intel Xeon)."]}